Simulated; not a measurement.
{"fragment": "SiCl4", "formula": "SiCl4", "covered_by": "CH3CH(CH3)O*, 5 in the cell, or 3.7 a nm²", "face": "C54-TiSi₂(111)", "about": "Part of a network of reactions for the thermal atomic layer deposition of TiSi2 on itself. The slab was cut from the crystal at rev-vdW-DF2's lattice (a = 4.805, b = 8.267, c = 8.541 Å), and is 6.9 Å thick, with its lowest 42% of atoms held and Si outermost. In rev-vdW-DF2 it had the lowest surface energy of 26 endings of 9 low-index faces that aren't polar, each in its smallest cell, at chemical potentials midway between those of the film's equilibria with its two neighbouring solids. In rev-vdW-DF2's tests of this slab with Cl, CO and an adatom, a finer k-mesh than the energies' moved an energy of adsorption by up to 0.01 eV (1.1%), a wider cell (where the site was the same) by 0.006 eV (0.5%), and more held layers by 0.04 eV (3.5%), where the percentages are of those energies' mean size. The film is taken to be this form of the crystal, though it may grow in another, or be amorphous.", "method": "Plane-wave PAW DFT in our DFT code. rev-vdW-DF2 made the structures and vibrations, from starts that learned potentials proposed, and r²SCAN+rVV10, optB88-vdW and RPBE are single points on those structures. optB88-vdW is close kin to rev-vdW-DF2, so their agreement shows little. RPBE has no dispersion, so it binds large fragments too weakly, to the slab and to each other. A star marks what is adsorbed. Energies are electronic, with no zero-point energy unless they say so. PET-MAD ran with D3 dispersion. The slab is Ti24Si48, with its lowest 30 atoms held, in a cell of 1.36 nm² by 27.5 Å, with a dipole correction. Its k-mesh is 2×2 shifted for structures and 3×3 for energies, which are extrapolated from a Gaussian smearing of 0.2 eV. Each energy had a search for lower electronic states. rev-vdW-DF2's also tested for a magnet, and the other methods have spin only where it found one. In a bond or a structure the slab's atoms are marked (s) and the layer's (l), and z is from the slab's highest atom under the layer alone. Atoms count as bonded within 1.22 times the sum of their covalent radii plus 0.1 Å, and hollows of different stacking aren't told apart. Wavenumbers are with the slab held still, so by the reduced mass the stretch of a bond to one of its atoms is too low, by up to about half where that atom is much the lighter. The layer is held still too, so the stretch of a heavy atom's bond to one of its light atoms can be several times too low. The layer's copies are spectators, and whatever the equation names is added to them. Every structure has that same count, which stay whole on the slab but are arranged anew, and its energy is taken against the layer alone, as its own search arranged it, which needn't be the lowest way. What is added can squeeze the spectators into the rest of a small cell, which can cost more than on a wide face at this coverage. Only a metal atom that is added, bare or in a complex, may bond to spectators, and not if one of its ligands is their like. Any other bond to one counts as another species, and so as another step. Whether such a layer would form, or last at a process's temperature, isn't tested here.", "the_layer_alone_in_rev-vdW-DF2": {"copies_by_their_bonds": {"O to 1 Si and 1 Ti": 3, "O to 1 Si": 2}, "it_rebuilds_the_face": "It moves atoms of the slab by up to about 1.1 Å."}, "known_errors": ["Against 9 binding energies of H, O and small molecules on Ru, Rh and Ir, derived from measurements, the mean absolute error was 0.33 eV (29% of the mean size) in rev-vdW-DF2, 0.49 (43%) in r²SCAN+rVV10, 0.33 (29%) in optB88-vdW and 0.29 (25%) in RPBE. In rev-vdW-DF2, all of them were too strong. RPBE's error is mostly that of NH₃ and two alkanes, which it binds too weakly or not at all. In rev-vdW-DF2, 7 differences between them of over 0.2 eV (0.61 on average) were 25% off, and 100% had the right sign. So rev-vdW-DF2 missed our pass mark (0.2 eV and 25%, with differences under 50% off and 85% right in sign). Trends between faces are barely tested. No measured case had a halogen, a precursor or a large ligand, or was on Mo or a compound.", "That check is of clean faces. Among spectators only two values were checked, water's binding among O on Ru and CO's barrier to burning among O on Rh (with 0.44 of a layer, against the measured 0.5), and the mean absolute error was 0.18 eV (20% of the mean size) in rev-vdW-DF2, 0.33 (37%) in r²SCAN+rVV10, 0.18 (21%) in optB88-vdW and 0.27 (30%) in RPBE. These are too few for a pass.", "A lower arrangement may exist. A fragment that is no step's reactant has seldom had such a start.", "Of 161 random states and tops on covered faces, a search twice as long from another seed found one lower by over 0.1 eV for 29 (18%), by 1.12 eV at most, and only a higher one for 25. It found one for 1 of the 2 that had none.", "In 14 random cases with no spin in the narrower cells, VASP's r²SCAN+rVV10 gave the saddles' heights over their two ends within 0.008 eV of this program's on average (1.0% of their mean size), and 0.04 eV at worst."], "search": "The learned potential PET-MAD relaxed 112 starts, and then 64 changes to the lowest. The starts brought the free molecule down onto the layer or into a hole in it, or took its poses from the clean face, so a lower form may lie behind a barrier. Some were set aside, as one of the slab's atoms left its site (8 starts). Another learned potential relaxed the lowest again. DFT relaxed 4 of the proposed structures.", "reaction": "SiCl4(g) → SiCl4*", "its_energy_eV": {"covered": {"rev-vdW-DF2": -0.5, "r²SCAN+rVV10": -0.48, "optB88-vdW": -0.68, "RPBE": 0.24, "range": "0.92 eV, 194% of their mean size (0.20 eV without RPBE)", "signs": "differ, but only by RPBE's"}, "clean": {"rev-vdW-DF2": -0.38, "r²SCAN+rVV10": -0.39, "optB88-vdW": -0.49, "RPBE": 0.21}}, "rise_from_the_clean_face_eV": {"rev-vdW-DF2": -0.11, "r²SCAN+rVV10": -0.09, "optB88-vdW": -0.19, "RPBE": 0.02, "range": "0.21 eV, 205% of their mean size (0.10 eV without RPBE)", "signs": "too near zero to tell"}, "in_rev-vdW-DF2": {"bonded": "it lies clear of the slab", "bonded_on_the_clean_face": "no bond to the slab", "bonds_to_the_slab_Å": "none, and the nearest contact is 3.71 Å", "own_bonds_Å": {"Cl1–Si2": 2.04, "Si2–Cl3": 2.04, "Si2–Cl4": 2.04, "Si2–Cl5": 2.04}, "bader_charge_e": -0.03, "bader_charges_e": {"Cl1": -0.72, "Si2": 2.85, "Cl3": -0.72, "Cl4": -0.72, "Cl5": -0.72}, "work_function_eV": {"the_layer_alone": 3.44, "with_it": 3.52}, "wavenumbers_cm-1": "15 21 30 32 37 49 140 142 205 207 207 386 578 581 587", "to_the_nearest_spectators_Å": ["Cl4–H(l) 2.85", "Cl3–H(l) 3.00", "Cl3–H(l) 3.13"], "structure_Å": "Cl1 0.00 0.00 5.77; Si2 -1.07 -1.37 4.70; Cl3 -3.06 -1.00 4.93; Cl4 -0.66 -3.24 5.42; Cl5 -0.58 -1.25 2.73; H(l) -0.26 -4.40 2.85; H(l) -2.30 1.42 3.32; H(l) -3.73 -3.49 3.17"}, "doubts": ["Some of these results are doubtful; see the notes after them."], "notes_on_the_results": {"doubts": ["SiCl4*, with the layer, moves an atom of the slab by about 1.11 Å, so it doesn't simply lie on the face as that was cut."]}, "run_times": ["a search for a fragment's layers with the learned potential PET-MAD (204 atoms): 7,792 s on 16 vCPUs (AMD EPYC).", "anneals by molecular dynamics, and relaxations with a learned potential, and not DFT (127 atoms): 125 s on one shared H100.", "relaxations with a learned potential, and not DFT, 2 runs (127 to 132 atoms): 2 s each on one shared H100.", "rev-vdW-DF2 relaxation of a slab in our DFT code, 9 runs (127 to 132 atoms): 166 to 493 s each on 16 vCPUs (AMD EPYC, Intel Xeon).", "rev-vdW-DF2 single point on a slab in our DFT code, with a search for lower electronic states, 4 runs (127 to 132 atoms): 37 to 346 s each on 16 vCPUs (AMD EPYC, Intel Xeon).", "a search for a fragment's poses with the learned potential PET-MAD (77 atoms): 697 s on 16 vCPUs (AMD EPYC).", "a search for a fragment's poses among spectators with the learned potential PET-MAD (132 atoms): 1,232 s on 16 vCPUs (AMD EPYC).", "r²SCAN+rVV10 single point on a slab in our DFT code, with a search for lower electronic states, 2 runs (127 to 132 atoms): 133 to 147 s each on 16 vCPUs (AMD EPYC).", "optB88-vdW single point on a slab in our DFT code, with a search for lower electronic states, 2 runs (127 to 132 atoms): 70 to 151 s each on 16 vCPUs (Intel Xeon).", "RPBE single point on a slab in our DFT code, with a search for lower electronic states, 2 runs (127 to 132 atoms): 55 to 93 s each on 16 vCPUs (Intel Xeon).", "rev-vdW-DF2 force constants of an adsorbate by finite differences in our DFT code (132 atoms): 509 s on 16 vCPUs (AMD EPYC)."]}